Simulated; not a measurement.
{"material": "amorphous As₁₄Sn₁₁Te₇₅", "family": "selector and phase-change alloys", "design": {"base": "Te", "second": "As", "second_percent": 14, "third": "Sn", "third_percent": 11, "fourth": null, "fourth_percent": 0}, "nominal_atomic_percent": {"As": 14.0, "Sn": 11.0, "Te": 75.0}, "method": "One cell of this glass, which learned potentials quenched from the melt and DFT then relaxed. One cell's values scatter about the glass's. The melts were cooled under a load, which was chosen to bring six trial glasses near their measured densities. So fast a quench leaves more disorder than a real glass has, and the composition may really crystallise or unmix. VASP then calculated the cells in r²SCAN+rVV10 at one k-point, without spin. A cell counts as relaxed if no force is over 0.15 eV/Å. A learned potential proposes how the ions follow a strain or a field, and directions in which it slides are pinned. That can leave one cell's modulus a fifth too high. The moduli are Voigt's averages, an upper bound. Neighbours are counted within 0.4 Å of the sum of their covalent radii but not across four-membered rings, and their means are over the atoms. The mean bond length averages each kind of bond's median. The formation energy is from the elements' crystals and molecules, whose runs had their own cutoff and k-meshes, with no correction. The electrons' responses are plain r²SCAN's. The spectrum is of independent electrons on a finer mesh, with the empty bands raised by HSE06's shift. Tauc's line is fitted where α is 100,000 to 400,000 per cm. The index is at 1550 nm, from that spectrum alone. The index leaves out the defects' absorption, below the Tauc gap or under 0.25 eV in r²SCAN. A nearly gapless cell's index can be a fifth from the others'.", "check_against_measurements": {"summary": "Against measurements on chalcogenide films and glasses, this method's mean error, and its root-mean-square error in a change, were: density 3% low and 4% (32 cases, and 1 with no value); Young's modulus 14% low and 20% (32 cases); index 7% high and 11% (18 cases); dielectric constant κ 4% high and 24% (8 cases, and 2 with no value); Tauc gap 22% low and 29% (27 cases). Over amorphous materials of all sorts, they were 1% high and 2% for 50 bond lengths, and 1% high and 13% for 53 coordination numbers. Between like materials the Tauc gap did no better than predicting no change. There were too few cases to judge dielectric constant κ. No formation energy or thermal conductivity was compared.", "properties": {"density": {"bar": "met", "least_change_taken_as_resolved": "10%"}, "Young's modulus": {"bar": "missed, with an error in a change of 20%, against a bar of 13% and 44% for predicting no change", "least_change_taken_as_resolved": "22%"}, "refractive index": {"bar": "missed, with an error in a change of 11%, against a bar of 3.5% and 22% for predicting no change", "least_change_taken_as_resolved": "13%"}, "mean bond length": {"bar": "missed, with an error in a change of 2.7% among films, against a bar of 2% and 22% for predicting no change", "least_change_taken_as_resolved": "4%"}, "mean coordination number": {"bar": "missed, with an error in a change of 13% (15% among films), against a bar of 10% and 69% for predicting no change", "least_change_taken_as_resolved": "17%"}}, "failed": {"Tauc gap, between like materials": "an error in a change of 29%, against a bar of 9% and 24% for predicting no change"}}, "atoms_in_the_cell": {"As": 14, "Sn": 11, "Te": 75}, "density_g_per_cm3": 5.684, "youngs_modulus_gpa": 19.105, "mean_coordination": 2.6, "mean_bond_length_angstrom": 2.839, "formation_energy_ev_per_atom": 0.055, "refractive_index": 4.821, "tauc_gap_ev": 0.377, "bulk_modulus_gpa": 18.486, "shear_modulus_gpa": 7.194, "hse06_gap_between_levels_at_gamma_ev": 0.44, "failures": ["It gave no response to a field. Its gap in r²SCAN is under 0.25 eV, which is too narrow for a finite field."], "structure_from_the_learned_potential": {"cubic_cell_side_angstrom": 14.914, "positions_angstrom": {"As": [[10.682, 0.632, 2.904], [2.348, 2.7, 11.335], [0.648, 9.588, 8.941], [11.666, 12.327, 0.547], [6.139, 14.6, 0.333], [10.524, 6.387, 11.808], [0.675, 7.143, 2.935], [7.463, 6.583, 5.041], [10.719, 9.433, 6.366], [5.959, 14.034, 2.735], [11.941, 10.614, 9.678], [10.509, 2.916, 7.536], [12.279, 14.288, 4.301], [13.423, 10.332, 3.846]], "Sn": [[8.027, 1.574, 6.206], [10.236, 4.439, 2.001], [2.478, 10.664, 0.17], [4.827, 9.234, 11.881], [14.41, 3.203, 3.177], [5.029, 4.89, 10.777], [14.211, 9.024, 12.855], [7.87, 9.85, 9.273], [13.966, 4.845, 12.623], [5.491, 0.585, 10.289], [1.207, 5.636, 9.578]], "Te": [[1.8, 8.171, 14.139], [12.519, 0.334, 8.279], [4.661, 11.649, 13.689], [10.933, 7.193, 3.177], [1.713, 0.469, 5.097], [9.833, 12.201, 9.577], [0.556, 1.236, 7.583], [8.191, 7.973, 2.934], [13.684, 10.645, 0.618], [13.18, 6.882, 14.907], [1.952, 11.38, 7.533], [6.233, 2.193, 1.134], [7.23, 14.161, 7.783], [2.246, 7.401, 5.102], [0.796, 11.02, 11.201], [8.142, 2.933, 12.096], [2.736, 10.595, 2.953], [8.621, 14.517, 4.139], [3.38, 4.899, 5.475], [0.569, 12.604, 14.379], [13.93, 0.966, 12.69], [2.747, 14.504, 10.632], [13.653, 5.866, 4.182], [9.082, 4.977, 8.455], [2.269, 5.27, 12.288], [7.268, 4.288, 3.721], [4.461, 4.989, 2.652], [10.186, 10.156, 0.63], [5.711, 12.615, 6.007], [14.392, 12.649, 7.374], [11.402, 10.111, 12.21], [4.212, 8.135, 2.808], [14.107, 14.278, 2.431], [5.419, 11.46, 9.858], [13.704, 7.149, 10.717], [12.89, 3.63, 0.614], [5.578, 5.458, 14.885], [6.829, 13.207, 11.556], [1.644, 5.085, 1.658], [8.993, 2.364, 14.828], [11.686, 12.822, 12.849], [12.61, 4.464, 8.214], [7.463, 10.211, 6.256], [5.3, 2.459, 12.595], [10.574, 8.43, 8.796], [6.299, 7.341, 8.828], [10.052, 1.074, 9.392], [4.008, 0.132, 6.613], [5.019, 8.989, 7.019], [13.313, 9.144, 6.238], [1.335, 1.696, 14.334], [2.751, 8.105, 9.254], [10.445, 6.701, 14.433], [7.855, 6.269, 12.055], [3.37, 1.766, 1.791], [14.761, 2.664, 10.428], [7.682, 11.28, 0.098], [7.011, 3.113, 9.09], [5.399, 2.219, 5.214], [11.205, 3.896, 11.665], [6.69, 11.517, 2.705], [14.725, 3.791, 6.554], [3.321, 3.442, 8.927], [3.248, 13.885, 2.199], [13.951, 13.196, 10.141], [9.942, 6.119, 5.809], [7.861, 9.124, 12.193], [8.682, 14.402, 14.701], [0.238, 12.295, 4.351], [5.633, 8.193, 0.207], [11.214, 11.873, 3.796], [10.432, 12.1, 6.787], [12.474, 0.815, 0.326], [2.924, 14.359, 13.404], [11.419, 2.786, 4.221]]}}, "structure_relaxed_by_dft": {"cubic_cell_side_angstrom": 15.159, "positions_angstrom": {"As": [[10.696, 0.772, 2.958], [2.432, 2.77, 11.316], [0.641, 9.905, 9.076], [11.912, 12.55, 0.558], [6.35, 14.76, 0.478], [10.587, 6.691, 12.179], [0.616, 7.153, 2.97], [7.681, 6.577, 5.28], [10.903, 9.77, 6.449], [6.087, 14.22, 2.9], [11.94, 10.896, 9.878], [10.913, 3.066, 7.81], [12.451, 14.711, 4.23], [13.637, 10.751, 3.817]], "Sn": [[8.032, 1.456, 6.317], [10.287, 4.525, 2.028], [2.474, 10.792, 0.192], [4.765, 9.412, 12.207], [14.938, 3.363, 2.877], [5.281, 4.621, 10.59], [14.295, 9.238, 13.049], [7.941, 9.934, 9.682], [14.131, 4.958, 12.928], [5.701, 0.419, 10.486], [1.166, 5.731, 9.663]], "Te": [[1.678, 8.396, 14.171], [12.884, 0.236, 8.164], [4.669, 11.819, 13.97], [10.997, 7.248, 3.243], [1.612, 0.866, 5.159], [9.827, 12.432, 9.627], [0.583, 1.316, 7.775], [8.313, 8.027, 3.155], [13.945, 10.877, 0.551], [13.314, 7.076, 15.087], [2.08, 11.666, 7.735], [6.34, 2.164, 1.201], [6.855, 14.303, 7.799], [2.402, 7.35, 4.992], [0.682, 11.3, 11.407], [8.265, 2.833, 12.391], [2.609, 10.602, 2.999], [8.764, 14.652, 4.19], [3.554, 4.841, 5.443], [0.629, 12.827, 14.646], [14.151, 1.288, 12.923], [2.933, 14.682, 10.787], [13.884, 5.761, 4.219], [9.23, 4.948, 8.633], [2.53, 5.318, 12.218], [7.449, 4.278, 3.937], [4.969, 5.087, 2.759], [10.341, 10.409, 0.624], [5.952, 12.301, 5.995], [14.753, 12.833, 7.374], [11.393, 10.379, 12.456], [4.262, 8.249, 2.833], [14.251, 14.726, 2.323], [5.491, 11.581, 10.114], [14.006, 7.319, 10.959], [12.985, 3.765, 0.696], [5.942, 5.631, 0.006], [6.92, 13.317, 11.815], [1.612, 5.264, 1.51], [9.16, 2.318, 15.056], [12.043, 13.005, 13.071], [12.924, 4.729, 8.258], [7.46, 9.995, 6.658], [5.526, 2.241, 12.749], [10.809, 8.655, 8.835], [6.272, 7.348, 9.248], [11.017, 1.375, 9.866], [3.918, 15.048, 6.484], [4.808, 9.052, 7.588], [13.488, 9.422, 6.15], [1.469, 1.724, 14.406], [2.649, 8.33, 9.631], [10.573, 6.998, 14.817], [7.912, 6.349, 12.256], [3.502, 1.739, 1.777], [15.063, 2.753, 10.556], [7.851, 11.585, 0.197], [7.362, 2.747, 9.172], [5.353, 2.023, 5.314], [11.373, 4.257, 11.953], [6.763, 11.692, 2.827], [14.826, 3.792, 6.492], [3.297, 3.47, 8.843], [3.406, 14.129, 2.046], [14.175, 13.38, 10.195], [10.181, 6.201, 6.005], [7.76, 9.112, 12.787], [8.907, 14.607, 15.073], [0.229, 12.684, 4.288], [5.793, 8.383, 0.15], [11.404, 12.253, 3.825], [10.666, 12.421, 6.896], [12.635, 0.971, 0.33], [3.03, 14.539, 13.598], [11.167, 2.958, 4.363]]}}, "run_times": ["melt and quench on a learned NEP in LAMMPS, and an anneal on PET-MAD-S 1.6, 6 runs (100 atoms): 632 to 1,058 s each on 4 vCPUs (AMD EPYC, Intel Xeon).", "r²SCAN+rVV10 relaxation in VASP, 6 runs (100 atoms): 963 to 3,033 s each on 16 vCPUs (AMD EPYC, Intel Xeon).", "a step, with no result, 4 runs: 66 to 129 s each on 16 vCPUs (AMD EPYC, Intel Xeon).", "r²SCAN+rVV10 elastic constants in VASP, 6 runs (100 atoms): 1,378 to 2,094 s each on 16 vCPUs (AMD EPYC).", "HSE06 levels in VASP, 4 runs (100 atoms): 167 to 232 s each on 16 vCPUs (Intel Xeon).", "r²SCAN optical spectrum in VASP, 4 runs (100 atoms): 672 to 894 s each on 16 vCPUs (AMD EPYC)."]}